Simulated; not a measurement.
{"material": "I4/m Ti₅Se₄(100) on P4/mmm MnPt(110)", "family": "joints between two conductors", "design": {"substrate": "MnPt", "film": "Ti5Se4", "fit": 1}, "method": "One abrupt interface between two stoichiometric slabs in vacuum, at 0 K, with the film strained to the substrate. Indices are on the axes of each space group's standard setting. Each crystal was relaxed beforehand in r²SCAN+rVV10 in VASP. The learned potential PET-MAD ranked its faces and endings, and with D3 chose the arrangement, and but for magnetic metals and some other magnets set the film's thinning and inner displacements and each slab's far face, which DFT holds as they are. r²SCAN+rVV10 in our DFT code (PAW, 480 eV, dipole correction) relaxed up to 6 Å on each side of the interface, and the same atoms of each slab alone, for up to three pairs of endings. The values are those of the pair with the highest work of separation less the cost of its two cuts, which is the potential's less what the bare slabs gain in DFT.", "check_against_measurements": {"summary": "The works were compared with published values for 30 pairs. The 6 pairs of solid elements, whose values rest on estimated surface energies, were 0.27 J/m² off (root mean square), but the 24 of a metal on a carbide, nitride or boride, mostly measured as liquid drops and then raised by 28% (the median by which the solid metals' calculated surface energies exceed their liquids' measured surface tensions), were 1.3 J/m² too high on average, and their differences hardly beat predicting none (1.15 against 1.26 J/m²). The work functions of 41 faces, nearly all of elements, were 0.31 eV off, and 0.11 eV too low on average. Works between other compounds, and the distance, are unchecked. About a fifth of the library was added after this comparison: most of its magnets, ordered alloys and semimetals, every crystal of over 24 atoms, and those with Pr, Nd or a noble gas.", "properties": {"work of separation": {"bar": "missed, with an error in a change of 1.18 J/m², against a bar of 0.45 and 1.44 for predicting no change", "least_change_taken_as_resolved": "1.45 J/m²"}, "contact potential": {"bar": "missed, with an error in a change of 0.41 eV, against a bar of 0.30 and 0.82 for predicting no change", "least_change_taken_as_resolved": "0.45 eV"}}}, "warnings": ["r²SCAN often makes a magnetic metal's moments too large, as it may MnPt's.", "Nothing tests whether the two crystals would react, or whether this interface could be grown. Other faces, endings or oxygen contents can give very different values."], "caution": "Some of these results are doubtful; see the notes after them.", "substrate": {"formula": "MnPt", "space_group": "P4/mmm", "lattice_lengths_A": [2.826, 2.826, 3.649], "face": "(110)", "cells_in_the_ending": 1, "outer_planes_before_relaxing": "MnPt, MnPt at 2.0 Å", "bare_work_function_eV": 4.57}, "film": {"formula": "Ti5Se4", "space_group": "I4/m", "lattice_lengths_A": [9.658, 9.658, 3.485], "face": "(100)", "cells_in_the_ending": 1, "outer_planes_before_relaxing": "Se, Ti at 0.8 Å, Ti at 1.4 Å, Se at 2.1 Å", "note": "The lattice lengths are the unstrained crystal's, and the bare levels the strained film's.", "bare_work_function_eV": 3.62}, "fit": "2 cells of Ti₅Se₄(100) on 5 of MnPt(110), with [001] along [001], in 72.9 Å² and 114 atoms; the film is strained by +4.7% and +3.4% in the plane and −3.5% along its normal", "values": {"work_of_separation_J_per_m2": 1.54, "shortest_distance_across_A": 2.5, "contact_potential_eV": -0.96}, "standard_errors": {}, "definitions": {"work_of_separation_J_per_m2": "The energy to part the interface into two relaxed slabs, with the film still strained.", "shortest_distance_across_A": "The shortest distance between an atom of the substrate and one of the film.", "contact_potential_eV": "The film's work function less the substrate's, on the bare faces that join."}, "search": ["the learned potential PET-MAD, with D3's dispersion, relaxed 32 placings, and has a work of separation of 2.00 J/m² for this one", "MnPt ends, before relaxing and in one cell of its face, in MnPt, MnPt at 2.0 Å", "Ti₅Se₄ ends, before relaxing and in one cell of its face, in Se, Ti at 0.8 Å, Ti at 1.4 Å, Se at 2.1 Å", "MnPt's (110) is (100) on the fcc-like axes that are often used for it", "the potential has no spin, and was given V in place of Mn", "in the search, magnetic MnPt kept its bulk's structure throughout"], "other_endings": [], "bonding": "shortest distance across 2.50 Å (Ti–Mn, the film's atom first); contacts within 1.17 times their covalent radii and 0.7 Å of both atoms' shortest: Ti–Mn 8.2 per nm² at 2.50–3.22 Å, Se–Pt 2.7 per nm² at 2.53–2.81 Å, Se–Mn 4.1 per nm² at 2.61–2.65 Å, Ti–Pt 11.0 per nm² at 2.63–3.05 Å", "magnetism": ["bulk MnPt is antiferromagnetic, with 4.0 µB on Mn, which came lowest from 6 collinear starts in VASP's r²SCAN before it was relaxed, by 72 meV for each magnetic atom; longer and non-collinear orders weren't tried, and the real crystal's may differ", "in our DFT code's spheres, which differ from VASP's, its magnetic atoms nearest the interface have 3.7 to 4.2 µB on Mn, against 4.2 µB on Mn at the bare face; inside the slab they have 4.0 µB on Mn", "MnPt's cells are counted as magnetic ones, and its slab's moments needn't cancel", "with spins started as in the bulk, the joined cell has −3.6 µB, and its parts −0.1"], "moments_of_the_structures_atoms_bohr_magnetons": [-0.03, -4.23, 4.04, -0.01, -0.0, -4.02, 4.01, 0.0, 0.03, -3.97, 4.22, 0.12, -0.03, -4.23, 4.04, -0.01, 0.01, -4.0, 3.97, -0.03, 0.01, -3.91, 3.79, 0.02, -0.04, -4.23, 4.04, -0.01, 0.0, -4.03, 3.99, 0.01, 0.04, -4.03, 3.68, 0.08, -0.04, -4.23, 4.04, -0.01, -0.01, -4.03, 4.03, 0.01, 0.0, -4.01, 4.24, 0.08, -0.04, -4.23, 4.04, -0.01, 0.0, -4.03, 4.03, -0.0, 0.05, -4.0, 3.92, 0.05, -0.0, -0.7, -0.74, -0.0, -0.11, 0.0, 0.58, 0.53, -0.01, -0.01, -0.52, -0.28, -0.01, -0.03, 0.01, 0.33, -0.62, -0.0, 0.01, 0.52, -0.39, 0.01, 0.13, 0.01, -0.72, -0.48, 0.02, -0.0, 0.71, 0.74, 0.0, 0.12, -0.0, -0.57, -0.63, 0.01, 0.01, 0.65, 0.49, -0.0, -0.01, -0.0, 0.0, -0.74, -0.01, 0.01, 0.6, 0.02, -0.0, 0.46, -0.0, -1.1, -0.73, 0.01], "structure": {"cell_A": [[3.649, 0.0, 0.0], [0.0, 19.98, 0.0], [0.0, 0.0, 40.32]], "symbols": "Pt Mn Mn Pt Pt Mn Mn Pt Pt Mn Mn Pt Pt Mn Mn Pt Pt Mn Mn Pt Pt Mn Mn Pt Pt Mn Mn Pt Pt Mn Mn Pt Pt Mn Mn Pt Pt Mn Mn Pt Pt Mn Mn Pt Pt Mn Mn Pt Pt Mn Mn Pt Pt Mn Mn Pt Pt Mn Mn Pt Se Ti Ti Se Ti Se Ti Ti Se Se Ti Ti Se Ti Se Ti Ti Se Se Ti Ti Se Ti Se Ti Ti Se Se Ti Ti Se Ti Se Ti Ti Se Se Ti Ti Se Ti Se Ti Ti Se Se Ti Ti Se Ti Se Ti Ti Se", "substrate_atoms": 60, "positions_from_the_learned_potential_A": [[1.82, 0.0, 7.24], [0.0, 2.0, 7.24], [0.0, 0.0, 9.24], [1.82, 2.0, 9.24], [1.82, 0.0, 11.24], [0.0, 2.0, 11.24], [0.0, 0.0, 13.24], [1.82, 2.0, 13.24], [1.82, 0.0, 15.23], [0.0, 2.0, 15.23], [0.0, 0.0, 17.23], [1.82, 2.0, 17.23], [1.82, 4.0, 7.24], [0.0, 5.99, 7.24], [0.0, 4.0, 9.24], [1.82, 5.99, 9.24], [1.82, 4.0, 11.24], [0.0, 5.99, 11.24], [0.0, 4.0, 13.24], [1.82, 5.99, 13.24], [1.82, 4.0, 15.23], [0.0, 5.99, 15.23], [0.0, 4.0, 17.23], [1.82, 5.99, 17.23], [1.82, 7.99, 7.24], [0.0, 9.99, 7.24], [0.0, 7.99, 9.24], [1.82, 9.99, 9.24], [1.82, 7.99, 11.24], [0.0, 9.99, 11.24], [0.0, 7.99, 13.24], [1.82, 9.99, 13.24], [1.82, 7.99, 15.23], [0.0, 9.99, 15.23], [0.0, 7.99, 17.23], [1.82, 9.99, 17.23], [1.82, 11.99, 7.24], [0.0, 13.99, 7.24], [0.0, 11.99, 9.24], [1.82, 13.99, 9.24], [1.82, 11.99, 11.24], [0.0, 13.99, 11.24], [0.0, 11.99, 13.24], [1.82, 13.99, 13.24], [1.82, 11.99, 15.23], [0.0, 13.99, 15.23], [0.0, 11.99, 17.23], [1.82, 13.99, 17.23], [1.82, 15.98, 7.24], [0.0, 17.98, 7.24], [0.0, 15.98, 9.24], [1.82, 17.98, 9.24], [1.82, 15.98, 11.24], [0.0, 17.98, 11.24], [0.0, 15.98, 13.24], [1.82, 17.98, 13.24], [1.82, 15.98, 15.23], [0.0, 17.98, 15.23], [0.0, 15.98, 17.23], [1.82, 17.98, 17.23], [1.84, 17.74, 33.08], [0.02, 16.12, 32.17], [0.02, 18.84, 31.56], [1.84, 14.58, 31.11], [1.84, 17.17, 30.43], [1.84, 19.82, 29.96], [0.02, 15.24, 29.28], [0.02, 18.39, 28.69], [0.02, 12.77, 28.43], [1.84, 16.54, 27.88], [1.84, 0.96, 27.65], [1.84, 14.04, 27.06], [0.02, 19.54, 26.41], [0.02, 2.17, 25.84], [0.02, 14.77, 25.27], [1.84, 0.29, 24.62], [1.84, 13.37, 24.03], [1.84, 17.71, 23.81], [0.02, 1.57, 23.22], [0.02, 15.82, 22.94], [0.01, 18.99, 22.43], [1.84, 14.38, 21.66], [1.84, 17.05, 21.29], [1.84, 19.64, 20.62], [0.01, 14.67, 19.53], [0.01, 18.23, 19.34], [1.83, 16.31, 18.97], [1.84, 7.75, 33.08], [0.02, 6.13, 32.17], [0.02, 8.85, 31.56], [1.84, 4.59, 31.11], [1.84, 7.18, 30.43], [1.84, 9.83, 29.96], [0.02, 5.25, 29.28], [0.02, 8.4, 28.69], [0.02, 2.78, 28.43], [1.84, 6.55, 27.88], [1.84, 10.95, 27.65], [1.84, 4.05, 27.06], [0.02, 9.55, 26.41], [0.02, 12.16, 25.84], [0.02, 4.78, 25.27], [1.84, 10.28, 24.62], [1.84, 3.41, 23.98], [1.85, 7.75, 23.85], [0.02, 11.61, 23.3], [0.03, 5.99, 23.07], [0.02, 9.1, 22.56], [1.85, 4.74, 21.72], [1.86, 7.38, 21.16], [1.85, 10.0, 20.9], [1.8, 4.21, 19.05], [0.03, 9.51, 19.2], [0.04, 6.93, 19.44]], "relaxed_positions_A": [[1.82, 0.0, 7.24], [0.0, 2.0, 7.24], [0.0, 0.0, 9.24], [1.82, 2.0, 9.24], [1.82, 0.0, 11.24], [0.0, 2.0, 11.24], [-0.0, -0.0, 13.26], [1.82, 1.97, 13.23], [1.82, 0.02, 15.27], [-0.0, 2.0, 15.3], [-0.0, 0.18, 17.37], [1.82, 2.16, 17.3], [1.82, 4.0, 7.24], [0.0, 5.99, 7.24], [0.0, 4.0, 9.24], [1.82, 5.99, 9.24], [1.82, 4.0, 11.24], [0.0, 5.99, 11.24], [-0.0, 3.97, 13.19], [1.82, 6.01, 13.19], [1.82, 3.96, 15.12], [0.0, 5.96, 15.12], [-0.0, 3.98, 17.19], [1.82, 5.9, 16.99], [1.82, 7.99, 7.24], [0.0, 9.99, 7.24], [0.0, 7.99, 9.24], [1.82, 9.99, 9.24], [1.82, 7.99, 11.24], [0.0, 9.99, 11.24], [0.0, 8.02, 13.22], [1.82, 10.02, 13.25], [1.82, 8.01, 15.18], [0.0, 9.98, 15.31], [-0.0, 7.82, 17.12], [1.83, 9.88, 17.35], [1.82, 11.99, 7.24], [0.0, 13.99, 7.24], [0.0, 11.99, 9.24], [1.82, 13.99, 9.24], [1.82, 11.99, 11.24], [0.0, 13.99, 11.24], [0.0, 11.99, 13.29], [1.82, 13.96, 13.27], [1.83, 11.97, 15.33], [0.0, 13.95, 15.33], [0.0, 11.96, 17.48], [1.82, 13.94, 17.41], [1.82, 15.98, 7.24], [0.0, 17.98, 7.24], [0.0, 15.98, 9.24], [1.82, 17.98, 9.24], [1.82, 15.98, 11.24], [0.0, 17.98, 11.24], [0.0, 15.97, 13.24], [1.82, 17.98, 13.24], [1.82, 15.97, 15.21], [0.0, 18.01, 15.24], [0.0, 15.97, 17.11], [1.82, 18.12, 17.22], [1.83, 17.49, 33.19], [0.01, 15.87, 32.28], [0.01, 18.58, 31.67], [1.83, 14.33, 31.22], [1.83, 16.91, 30.54], [1.83, 19.57, 30.06], [0.01, 14.99, 29.39], [0.01, 18.13, 28.8], [0.0, 12.51, 28.54], [1.83, 16.28, 27.99], [1.83, 0.7, 27.76], [1.83, 13.79, 27.16], [0.01, 19.29, 26.52], [0.01, 1.91, 25.95], [0.01, 14.52, 25.38], [1.83, 0.04, 24.73], [1.83, 13.11, 24.1], [1.83, 17.49, 23.91], [0.01, 1.31, 23.36], [0.01, 15.68, 23.03], [0.01, 18.81, 22.57], [1.83, 14.22, 21.72], [1.83, 16.87, 21.35], [1.83, 19.48, 20.77], [0.01, 14.64, 19.73], [0.01, 18.1, 19.51], [1.83, 16.28, 18.95], [1.83, 7.5, 33.19], [0.01, 5.88, 32.28], [0.01, 8.59, 31.67], [1.83, 4.34, 31.22], [1.83, 6.92, 30.54], [1.83, 9.58, 30.06], [0.01, 5.0, 29.39], [0.01, 8.14, 28.8], [0.0, 2.52, 28.54], [1.83, 6.29, 27.99], [1.83, 10.69, 27.76], [1.83, 3.8, 27.16], [0.01, 9.3, 26.52], [0.01, 11.9, 25.95], [0.01, 4.53, 25.38], [1.83, 10.03, 24.73], [1.83, 3.11, 24.1], [1.83, 7.52, 23.94], [0.01, 11.34, 23.39], [0.01, 5.79, 23.15], [0.01, 8.87, 22.66], [1.83, 4.45, 21.84], [1.83, 7.01, 21.27], [1.83, 9.61, 20.96], [1.83, 4.37, 19.13], [0.01, 9.24, 19.18], [0.01, 6.54, 19.44]], "largest_force_eV_per_A": 0.063}, "notes_on_the_results": {"known_limit": "The crystals have begun to react or mix, which the values include, where atoms have lost at least half of their shortest bonds to their own crystal and are bonded to the other: 1 Ti of Ti₅Se₄ (from Ti to Mn).", "warnings": ["The joined cell has rearranged, moving an atom of Ti in Ti₅Se₄ by 2.2 Å, and another search could end elsewhere."]}, "run_times": ["structure search with the learned potential PET-MAD and D3 (114 atoms): 222 s on 16 vCPUs (AMD EPYC).", "r²SCAN+rVV10 relaxation of a slab in our DFT code (114 atoms): 4,041 s on 60 vCPUs (AMD EPYC).", "r²SCAN+rVV10 single point of a slab in our DFT code (114 atoms): 1,192 s on 60 vCPUs (AMD EPYC).", "r²SCAN+rVV10 relaxation of a slab in our DFT code, 2 runs (54 to 60 atoms): 311 to 358 s each on 16 vCPUs (AMD EPYC, Intel Xeon).", "r²SCAN+rVV10 single point of a slab in our DFT code, 2 runs (54 to 60 atoms): 54 to 65 s each on 16 vCPUs (AMD EPYC)."]}